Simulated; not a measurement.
{"formula": "BaRh", "space_group": "Cmcm", "property": "relaxed structure and formation energy", "method": {"name": "r²SCAN", "program": "dft", "known_error": "On alloys and other crystals with few anions or none in our tests, it missed measured formation enthalpies by 0.05 eV per atom and volumes by 1.5% on average. Its competing phases and elements may have used any of our builds. Put on one zero, their energies agreed within 0.13 meV per atom in nine of ten, but about one magnetic run in fifty ended in another state."}, "notes": ["A learned potential took the relaxation's first steps, and DFT finished it. No distortion of lower symmetry was looked for, except any that an order of spins or orbitals brings, so the crystal may be unstable against one.", "The hull is built from a list of measured and predicted phases of these elements, in the same method. Most of those were relaxed by a learned potential and then loosely by DFT, which in a few left the potential's cell as it was.", "In our tests the cohesive energies of 22 transition metals missed by 0.4 eV per atom on average, and a compound carries its elements' errors in proportion.", "The states at the Fermi level are averaged over about 0.1 eV.", "The formation energy is relative to bcc Ba and fcc Rh."], "structure": {"cell": {"a": 4.876, "b": 10.713, "c": 4.66}, "sites": [["Ba", "4c", 0, 0.1461, 0.25], ["Rh", "4c", 0, 0.4655, 0.25]], "relaxed_in": "r²SCAN", "before_relaxation": {"source": "a calculated one, made by putting other elements into a structure from the Materials Project or the Crystallography Open Database and relaxing it with the learned potential PET-OMat", "space_group": "Cmcm", "cell": {"a": 4.942, "b": 10.895, "c": 4.69}, "sites": [["Ba", "4c", 0, 0.1465, 0.25], ["Rh", "4c", 0, 0.4665, 0.25]]}}, "values": {"formation_energy_eV_per_atom": -0.217, "energy_above_hull_meV_per_atom": 6, "cohesive_energy_eV_per_atom": 3.96, "band_gap_eV": 0.0, "states_at_fermi_level_per_eV_per_atom": 0.62, "unenhanced_sommerfeld_coefficient_mJ_per_K2_per_mol_of_atoms": 1.46, "density_g_per_cm3": 6.55, "volume_Å3_per_atom": 30.43, "magnetic_order": "none", "dimensions_of_bonding": 3, "is_polar": false, "nearest_neighbours_Å": {"Rh–Rh": 2.44, "Ba–Rh": 3.11}, "neighbours": {"Ba": "7 Rh (2 at 3.11, 1 at 3.42 and 4 at 3.58 Å) and 6 Ba (2 at 3.90 and 4 at 4.04 Å)", "Rh": "2 Rh at 2.44 Å (145° apart) and 7 Ba (2 at 3.11, 1 at 3.42 and 4 at 3.58 Å)"}, "lowest_mixture_of_other_formulas": [{"formula": "Ba2Rh3", "space_group": "Cmce", "share_of_atoms": 0.714, "formation_energy_eV_per_atom": -0.202, "structure_is_from": "OQMD"}, {"formula": "Ba3Rh", "space_group": "C2/m", "share_of_atoms": 0.286, "formation_energy_eV_per_atom": -0.224, "structure_is_by_analogy": true}], "energy_above_that_mixture_meV_per_atom": -9}, "notes_on_the_results": {"notes": ["The crystal lies 6 meV per atom above another structure of this formula, one from Alexandria in space group R-3m. That structure has a formation energy of −0.223 eV per atom and 36.2 Å³ per atom, and is listed with 4 atoms in its primitive cell. On its own mesh of k-points, that structure's gap is zero in r²SCAN.", "No lower state came from starting with parallel or opposed spins. The first, coarse run had moments, which died in the relaxation."]}, "run_times": {"relaxation_and_ground_state": ["The learned potential PET-MAD, first guess at the structure, which DFT may not use (4 atoms): 12 s on 4 vCPUs (Intel Xeon).", "r²SCAN single point, 10 runs: from 5 s (4 atoms, 256 k-points, light settings) to 18 s (4 atoms, 256 k-points, spin-polarised, light settings) on 4 vCPUs, summing to 1.9 min.", "r²SCAN relaxation, 2 runs (4 atoms, 336 k-points, spin-polarised, 10 steps): 15 to 16 s each on 16 vCPUs.", "r²SCAN relaxation (4 atoms, 1,760 k-points, 5 steps): 28 s on 4 vCPUs (AMD EPYC 9R45).", "r²SCAN single point with band energies (4 atoms, 420 k-points, bands at 304 k-points): 12 s on 4 vCPUs (Intel Xeon 6975P-C).", "Together these used 19 vCPU-minutes."]}}